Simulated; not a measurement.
{"formula": "Ta2FePtSn2", "space_group": "I-42d", "property": "Seebeck coefficient against doping and temperature", "of": {"carriers": "electrons"}, "method": {"name": "Boltzmann equation at a constant relaxation time, on HSE06's bands with spin–orbit coupling, as our own script fitted them to its levels and r²SCAN's", "program": "The DFT code and BoltzTraP2 26.3.1", "known_error": "In our tests on 16 doped crystals with gaps under 1 eV in r²SCAN, it missed 66 measured coefficients by 20 μV/K in the median, and nine in ten by under 70."}, "notes": ["BoltzTraP2 interpolated the bands from 133 k-points that symmetry leaves distinct, and misses further points near the edges by about 2 meV.", "In an intermetallic compound of a transition metal, HSE06 can make the gap far too wide.", "Each mass is that of one parabolic band with as many electrons and the same conductivity or Seebeck coefficient.", "The values without an axis are for grains of all orientations side by side.", "While one sign of carrier conducts, the coefficient depends on how the relaxation time changes with energy, and not on its length. The second set of values has scattering in proportion to the density of states, which in doped crystals missed measurements by more, nearly always falling short, and sometimes had the wrong sign.", "Doping only moves the Fermi level in the static crystal's bands, which is crude at 10²¹ per cm³. Phonon drag and polarons are left out, and whether the crystal can be so doped or so heated isn't calculated.", "The remaining notes are on the crystal's structure and ground state.", "r²SCAN puts the magnetic metals Cr, Fe and Co too low in energy beside many of their compounds, so one that has been made can seem unstable, most of all where that element is among its competing phases.", "In an intermetallic compound, boride, carbide or silicide of a transition metal, the gap in r²SCAN can be too wide as well as too narrow."], "caution": "Some of these results are doubtful; see the notes after them.", "values": {"net_doping_per_cm3": [1e+18, 1e+19, 1e+20, 1e+21], "seebeck_coefficient_microvolt_per_K": {"300 K": [-483, -289, -122, -45], "600 K": [-594, -397, -212, -93], "900 K": [-665, -475, -284, -136]}, "seebeck_coefficient_with_scattering_by_density_of_states_microvolt_per_K": {"300 K": [-411, -219, -63, 7], "600 K": [-510, -314, -129, -6], "900 K": [-574, -378, -187, -33]}, "seebeck_coefficient_by_axis_microvolt_per_K": {"a": {"300 K": [-490, -295, -126, -51], "600 K": [-601, -404, -220, -101], "900 K": [-672, -484, -294, -145]}, "c": {"300 K": [-471, -278, -113, -26], "600 K": [-576, -380, -195, -67], "900 K": [-646, -450, -259, -109]}}, "conductivity_over_relaxation_time_1e18_per_ohm_m_s": {"300 K": [0.054, 0.53, 4.7, 25], "600 K": [0.041, 0.41, 3.7, 23], "900 K": [0.031, 0.3, 2.9, 21]}, "conductivity_over_relaxation_time_by_axis_1e18_per_ohm_m_s": {"a": {"300 K": [0.053, 0.52, 4.8, 28], "600 K": [0.042, 0.42, 3.9, 26], "900 K": [0.033, 0.33, 3.1, 24]}, "c": {"300 K": [0.057, 0.56, 4.5, 19], "600 K": [0.039, 0.38, 3.4, 17], "900 K": [0.026, 0.26, 2.4, 15]}}, "undoped_seebeck_coefficient_microvolt_per_K": {"900 K": -218}, "undoped_seebeck_coefficient_with_scattering_by_density_of_states_microvolt_per_K": {"900 K": -606}, "undoped_seebeck_coefficient_by_axis_microvolt_per_K": {"a": {"900 K": -100}, "c": {"900 K": -678}}, "undoped_conductivity_over_relaxation_time_1e18_per_ohm_m_s": {"900 K": 0.004}, "undoped_conductivity_over_relaxation_time_by_axis_1e18_per_ohm_m_s": {"a": {"900 K": 0.0047}, "c": {"900 K": 0.0024}}, "undoped_carriers_of_each_sign_per_cm3": {"900 K": 8.4e+16}, "fermi_level_above_the_conduction_band_bottom_eV": {"300 K": [-0.08, -0.02, 0.07, 0.24], "600 K": [-0.23, -0.11, 0.03, 0.22], "900 K": [-0.41, -0.23, -0.05, 0.18]}, "conductivity_mass_in_electron_masses": {"300 K": [0.52, 0.53, 0.6, 1.1], "600 K": [0.69, 0.69, 0.76, 1.2], "900 K": [0.92, 0.93, 0.98, 1.4]}, "seebeck_mass_in_electron_masses": {"300 K": [0.92, 0.93, 0.99, 1.5], "600 K": [1.1, 1.1, 1.1, 1.6], "900 K": [1.3, 1.3, 1.4, 1.8]}, "highest_power_factor_over_relaxation_time_1e10_W_per_m_K2_s": {"300 K": 7.1, "600 K": 20, "900 K": 39}, "doping_at_that_power_factor_per_cm3": {"300 K": 7e+19, "600 K": 1e+21, "900 K": 1e+21}, "seebeck_coefficient_at_that_power_factor_microvolt_per_K": {"300 K": -141, "600 K": -93, "900 K": -136}, "with_a_coefficient_of_at_least_100_microvolt_per_K": {"highest_power_factor_over_relaxation_time_1e10_W_per_m_K2_s": {"600 K": 20}, "doping_at_that_power_factor_per_cm3": {"600 K": 8e+20}, "seebeck_coefficient_at_that_power_factor_microvolt_per_K": {"600 K": -101}}, "gap_of_these_bands_eV": 1.33}, "structure": {"cell": {"a": 6.107, "c": 12.094}, "sites": [["Ta", "8d", 0.2348, 0.25, 0.125], ["Fe", "4a", 0, 0, 0], ["Pt", "4b", 0, 0, 0.5], ["Sn", "8d", 0.7638, 0.25, 0.125]], "relaxed_in": "r²SCAN", "starting_structure": "a calculated one from the Open Quantum Materials Database"}, "ground_state": {"method": "r²SCAN", "program": "dft", "energy_above_hull_meV_per_atom": 9, "magnetic_order": "none"}, "notes_on_the_results": {"notes": ["The bands are r²SCAN's, corrected by a fit to HSE06's own levels at 47 k-points. Near the edges the fit misses a point that is left out of it by about 13 meV, on average.", "The bands have a gap of 1.33 eV, against a gap of 0.94 eV in r²SCAN with spin–orbit coupling.", "Within 0.3 eV of their bottom, the conduction bands have minima at the zone-boundary point k = (0, 0, 1) (one valley, shared by 2 bands), at Γ (one valley, 0.02 eV higher) and at the zone-boundary point k = (0, 0, 1) (one valley, shared by 2 bands, 0.26 eV higher). Here k is in the reciprocal axes of the conventional cell. Near the valence band's top the fit misses one of HSE06's own levels by 45 meV. Valleys with a barrier of under 15 meV between them count as one.", "The undoped values hang on the gap, and the coefficient above all on the assumption that electrons and holes have the same relaxation time. At 900 K they hold only for a perfect crystal, since a real one's defects can outnumber so few carriers. At 300 and 600 K the gap is too wide for the sums to give them.", "The highest power factor is sought among the dopings of 10¹⁷ to 10²¹ per cm³ that give the coefficient the carriers' own sign, and leave the Fermi level within 0.5 eV of the gap. At 600 and 900 K it is still rising at one of those limits. At 600 K its coefficient is under 100 μV/K in size, so the carriers' own conduction of heat would leave a poor thermoelectric.", "The remaining notes are on the crystal's structure and ground state.", "The crystal lies 9 meV per atom above another structure of this formula, one from our own calculations in space group R3m."]}, "run_times": {"this_property": ["r²SCAN+SOC single point with band energies, 7 runs (12 atoms, 75 k-points): from 20 s (bands at 7 k-points) to 53 s (bands at 46 k-points) on 16 vCPUs (Intel Xeon), summing to 4.5 min.", "Gaussian-process model of a hybrid's correction to the bands, 4 runs: 1 to 2 s each on 4 vCPUs (AMD EPYC), summing to 5 s.", "HSE06+SOC single point with band energies, 4 runs (12 atoms, 16 k-points, light settings): from 5.7 min (bands at 9 k-points) to 8.2 min (bands at 12 k-points) on 16 vCPUs (Intel Xeon), summing to 27 min.", "BoltzTraP2, band interpolation and Boltzmann transport (12 atoms, 32 bands, 133 irreducible k-points): 6 s on 4 vCPUs (AMD EPYC).", "BoltzTraP2, band interpolation and search for valleys (12 atoms, 32 bands, 133 irreducible k-points): 2 s on 4 vCPUs (AMD EPYC).", "Together these used 8.4 vCPU-hours."]}}